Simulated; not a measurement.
{"formula": "Ba2Co3N2", "space_group": "Cmce", "property": "altermagnetism and spin splitting", "method": {"name": "r²SCAN", "program": "dft", "known_error": "Its classing of a given order agreed with a second analysis for all 137 antiferromagnets in our tests, so it is as sure as the calculated order and structure."}, "notes": ["These values belong to the calculated collinear order, which may well not be the real one, and another order would have others.", "The remaining notes are on the crystal's structure and ground state.", "r²SCAN can choose the wrong magnetic order, or give one to a crystal that really has none.", "r²SCAN puts the magnetic metals Cr, Fe and Co too low in energy beside many of their compounds, so this crystal's energy above the hull may be too high."], "caution": "The crystal's structure or ground state is in some doubt; see the notes after the results.", "values": {"is_altermagnet": false, "largest_spin_moment_within_a_sphere_μB": 1.7, "best_other_order_less_best_altermagnet_meV_per_magnetic_atom": -1.8}, "structure": {"cell": {"a": 7.148, "b": 10.497, "c": 7.323}, "sites": [["Ba", "8f", 0, 0.1703, 0.4115], ["Co", "4a", 0, 0, 0], ["Co", "8e", 0.25, 0.4337, 0.25], ["N", "8f", 0, 0.0693, 0.764]], "relaxed_in": "r²SCAN", "starting_structure": "a guess, made by putting other elements into another crystal's structure, and relaxing or resizing it with learned potentials"}, "ground_state": {"method": "r²SCAN", "program": "dft", "energy_above_hull_meV_per_atom": 89, "magnetic_order": "antiferromagnetic"}, "notes_on_the_results": {"notes": ["In the calculated order, spins are opposed in 1/4 of the Co1–Co2 pairs at 2.65 Å and in half of the Co2–Co2 pairs at 3.57 Å. An element's sites are numbered as they come in the structure. The real crystal's pattern can be another.", "It isn't an altermagnet, since a translation takes one spin's atoms to the other's, which makes the two spins' bands the same at every k-point. Of the orders that were searched, the best altermagnet lies 1.8 meV per Co higher. That compares the best order of each sort on the structure and k-points of the search's rougher runs, and so leaves out what each gains by relaxing.", "The remaining notes are on the crystal's structure and ground state.", "In its magnetic order, a distortion strains the crystal by up to 0.9% and shifts atoms by up to 0.09 Å, which is averaged out in the structure that is given.", "Calculated moments can open a gap as narrow as this crystal's in one that is really a metal, as r²SCAN's do in TaSe₂, though a real gap may also be wider."]}}